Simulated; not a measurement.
{"property": "capture of carriers at a defect's level", "host": "crystalline InGaZnO₄, with Ga and Zn ordered in rows", "formula": "InGaZnO4", "space_group": "P2/m", "defect": "Al on a site of Zn next to Li on a site of Zn", "symbol": "Al_Zn–Li_Zn", "level": "(+1/0)", "series": ["Capture at the levels of Al_Zn–Li_Zn in crystalline InGaZnO₄, with Ga and Zn ordered in rows", "Capture at the (+1/0) level of Al_Zn in crystalline InGaZnO₄, with Ga and Zn ordered in rows, alone and with a neighbouring defect", "Capture at the (+1/0) level of Li_Zn in crystalline InGaZnO₄, with Ga and Zn ordered in rows, alone and with a neighbouring defect"], "method": "Every value is calculated by DFT, and not measured, in our plane-wave PAW DFT code. Each is under its method's name: the screened hybrid HSE06; DD-r²SCAN, which is r²SCAN with a share of 1/ε∞ = 0.247 of unscreened exact exchange; the middle-range hybrid HISS; or plain r²SCAN, whose gap is too narrow. The cell has 168 sites, on r²SCAN's lattice, with one mean-value k-point and smooth cutoffs centred on 510 eV (HSE06 and HISS) and 540 eV (DD-r²SCAN and r²SCAN). Each charge's start came from a search of many sites, shapes and spins in r²SCAN and HSE06, on an earlier build. HSE06 relaxed those starts. To find two states that a downhill path joins, one charge's structure is then given the other charge and relaxed. Each method relaxed both states at those spins, and followed each along the line through the minima, with closed shells kept unpolarised. Lower electronic states were searched for at both minima's structures, and not at the other points. The points take a looser SCF tolerance than the default, which moved a test's energy by under 0.2 meV. Where the carrier leaves its orbital on the defect, the difference of the two curves is extended as a straight line. Levels have Kumagai and Oba's correction (Phys. Rev. B 89, 195205), and count from that method's own band edges. The ions beyond the cell are added, as a second vibration that a point charge displaces, to the relaxation energies, Huang–Rhys factors, light, barriers and cross-sections. Cross-sections follow Alkauskas, Yan and Van de Walle (Phys. Rev. B 90, 075202), on each method's anharmonic curves. All take HSE06's electron–phonon coupling with the bands within 26 meV of the edge, uncorrected for the cell's charge, and a point charge's Sommerfeld factor at HSE06's harmonic mean mass. That analysis is by our own code. There is no spin–orbit coupling, dispersion term, vibrational entropy or narrowing of the gap by vibrations.", "lab_check": {"result": "This kind missed most of the marks that were set before it was compared with measurements. Only its levels passed. The figures are HSE06's, mostly for Si, Ge and GaN, and no gate oxide or silicon nitride was checked.", "levels": "Passed in HSE06 and DD-r²SCAN, and missed in the other two. 55 of 57 were found, and missed by 0.13 eV on average (10% of the gap), and by up to 0.67. DD-r²SCAN's missed by 0.13, HISS's by 0.18 and r²SCAN's by 0.28. Differences within a host missed by 0.14 eV, which is 90% of their mean size, though those over 0.2 eV had the right sign in 93% of pairs. The only three in oxides (Ga₂O₃ and ZnO) were all about 0.4 eV too shallow (34 to 71% of their depth). HSE06's gaps of GaN and AlN are 8% too narrow, and the other hybrids' 5 to 16% too wide. Oxides' gaps may be further off.", "relaxation_energies": "Missed. 20 were too large by 0.17 eV on average (53% of the measured mean), as an offset and not a factor, and the other hybrids' were larger still. In GaN about 0.07 eV of that comes from how the measured ones are defined. Changes within a host were good to 28%, and those over 0.1 eV had the right sign in 96% of pairs. Ten phonon energies were 37% too low, largely as they leave out the ions beyond the cell.", "light": "Missed. All 16 energies were too low, by 0.45 eV on average (17%; DD-r²SCAN's missed by 12% and HISS's by 11%) and by up to 1.3 in ZnO, though changes over 0.2 eV within a host all had the right sign. Ten widths in GaN were within 11% on average, but their order was unreliable.", "cross_sections": "Missed badly. 30 of 44 got a value. The 16 that release under three times their relaxation energy were off by a median factor of 10, and by up to 10⁵. The other 14 were off by a median factor of about 6,000, and by up to 10¹⁰ or more, nearly all too low, as were all 7 at attractive centres.", "barriers": "Missed. The cross-sections' own had a value for only 11, which missed by 0.02 eV on average, or as much as their size. Of the 16 classical barriers on the curves, 8 were under 0.1 eV, and the rest were 0.12 to 2.3 eV. So a high barrier or a small cross-section here doesn't show that the real capture is slow."}, "known_error": "A random sample, of 69 levels of 25 defects, was repeated in HSE06 in a cell about twice as large, at one k-point. In gaps over 2 eV the levels moved by 0.3% of the gap on average, the relaxation energies by 1.5% of their mean and the barriers by 5% of theirs. In narrower gaps those were 1.3%, 7% and 27%, the last mostly in a few cases. Cross-sections typically moved under twofold, but at worst by over 10⁵ (in Ge). By the later, fuller set of those repeats, about one in nine distances between the minima, and one in seven Huang–Rhys factors, moved by 10% or more. Searching 26 crossings in all coordinates changed their barriers by about 20% of their mean, and lowered 5 by over 0.1 eV. In a small cell, VASP's HSE06 repeated 172 sums of the two relaxation energies to 0.3% of their mean in the wider gaps, and to 0.5% in the narrower. In one more it ended in another electronic state, and was 55% higher. A barrier that rests on an extended curve is rough. Searching 61 defects again, with three times the random moves, found a lower state at 7 of their 183 stable charges (4%).", "definitions": "Q is the mass-weighted distance along the straight line from the higher charge's minimum (x = 0) to the lower's (x = 1). A charge's relaxation energy is its energy at the other's structure above its own minimum. Its phonon energy is from the cell's curvature along Q about that minimum, and its Huang–Rhys factor counts the phonons in its relaxation. A barrier on the curves is the least classical energy at which the two states meet, with the carrier at its band's edge. Tunnelling or a crossing off the line can make a real activation energy far lower, and a repulsive centre's field adds to it. Marcus's is (released − λ)²/4λ, for the mean relaxation energy λ, where the two are within twofold. A capture is inverted if it releases more than the final charge's relaxation energy. Light's energies are vertical ones, between the level and that band's edge. They're given where they lie in the gap and both charges keep the carrier on the defect, and don't show that it glows. A width is at half height, for a Gaussian. It takes one vibration along the line for all those in the cell, and so is narrower than they would give wherever soft and stiff ones both take part. A cross-section is for direct capture by many phonons alone, into one final structure, and is the coefficient over √(3kT/m), with the density-of-states mass. It leaves out capture through excited or hydrogen-like states, other vibrations, Auger capture and light, so a real one can be far larger. The carrier is taken to be in its band, though many oxides trap holes by themselves. A host's atom between the sites, with an empty site beside it, has sometimes just swung aside by about 1 Å, with its bonds whole. A small v is a vacancy.", "band_gap_eV": {"HSE06": 3.02, "DD-r²SCAN": 4.08, "HISS": 4.04, "r²SCAN": 1.79}, "level_above_valence_band_eV": {"HSE06": 0.24, "DD-r²SCAN": 0.91, "HISS": 0.8}, "distance_between_the_minima_u½Å": {"HSE06": 4.2, "DD-r²SCAN": 4.33, "HISS": 4.34}, "longest_move_of_an_atom_Å": {"HSE06": 0.32, "DD-r²SCAN": 0.34, "HISS": 0.34}, "part_of_each_relaxation_energy_from_ions_beyond_the_cell_eV": 0.26, "states": [{"charge": 1, "net_spin_μB": 1, "structure_in_HSE06": "One Li lies on a 5-fold site of Zn, with 5 O at 1.92 to 2.44 Å. One Al lies on a 5-fold site of Zn, with 5 O at 1.80 to 2.10 Å. Those two atoms are 3.21 Å apart.", "relaxation_is_a_rough_one_from_an_extended_curve_in": "HSE06, DD-r²SCAN and HISS", "relaxation_energy_eV": {"HSE06": 1.22, "DD-r²SCAN": 1.37, "HISS": 1.55}, "phonon_energy_meV": {"HSE06": 23, "DD-r²SCAN": 25, "HISS": 26}, "Huang_Rhys_factor": {"HSE06": 45.0, "DD-r²SCAN": 48.0, "HISS": 53.0}}, {"charge": 0, "net_spin_μB": 0, "structure_in_HSE06": "One Li lies on a 5-fold site of Zn, with 5 O at 1.94 to 2.47 Å. One Al lies on a 5-fold site of Zn, with 5 O at 1.80 to 2.09 Å. Those two atoms are 3.24 Å apart.", "relaxation_energy_eV": {"HSE06": 1.45, "DD-r²SCAN": 1.56, "HISS": 1.62}, "phonon_energy_meV": {"HSE06": 31, "DD-r²SCAN": 31, "HISS": 32}, "Huang_Rhys_factor": {"HSE06": 43.0, "DD-r²SCAN": 45.0, "HISS": 47.0}}], "electron_capture": {"reaction": "Al_Zn–Li_Zn(+1) + e⁻ → Al_Zn–Li_Zn(0)", "centre": "attractive", "energy_released_eV": {"HSE06": 2.78, "DD-r²SCAN": 3.17, "HISS": 3.24}, "Marcus's_barrier_eV": {"HSE06": 0.39, "DD-r²SCAN": 0.49, "HISS": 0.43}, "emitted_light_eV": {"HSE06": 1.33, "DD-r²SCAN": 1.61, "HISS": 1.62}, "its_width_at_0_K_eV": {"HSE06": 0.47, "DD-r²SCAN": 0.48, "HISS": 0.49}, "doubts_on_the_cross_section": "An attractive centre often captures much faster through its hydrogen-like states.", "direct_multiphonon_cross_section_at_300_K_cm²": {"HSE06": 1.4e-20, "DD-r²SCAN": 1.4e-22, "HISS": 2e-22}, "its_range_among_the_hybrids_in_decades": 2.0, "in_HSE06": {"coupling_eV_per_u½Å": 0.011, "coupling_taken_at": "Al_Zn–Li_Zn(+1)", "Sommerfeld_factor_at_300_K": 6.9, "coefficient_at_300_K_cm³_per_s": 3.3e-13, "cross_section_cm²": {"150 K": 1.1e-21, "450 K": 1.2e-19}, "its_activation_energy_near_300_K_eV": 0.13}}, "hole_capture": {"reaction": "Al_Zn–Li_Zn(0) + h⁺ → Al_Zn–Li_Zn(+1)", "centre": "neutral", "energy_released_eV": {"HSE06": 0.24, "DD-r²SCAN": 0.91, "HISS": 0.8}, "barrier_rests_on_an_extended_curve_in": "HSE06, DD-r²SCAN and HISS", "barrier_on_the_curves_eV": {"DD-r²SCAN": 0.06}, "Marcus's_barrier_eV": {"HSE06": 0.22, "DD-r²SCAN": 0.05, "HISS": 0.1}, "absorbed_light_that_frees_the_carrier_eV": {"HSE06": 1.69, "DD-r²SCAN": 2.48, "HISS": 2.43}, "doubts_on_the_cross_section": "The coupling along the line is very weak, as it is where symmetry forbids it, so other vibrations, or a band just past the edge, may carry the capture.", "direct_multiphonon_cross_section_at_300_K_cm²": {"HSE06": 3e-20, "DD-r²SCAN": 4.6e-17, "HISS": 3.7e-18}, "its_range_among_the_hybrids_in_decades": 3.2, "in_HSE06": {"coupling_eV_per_u½Å": 0.0023, "coupling_taken_at": "Al_Zn–Li_Zn(+1)", "Sommerfeld_factor_at_300_K": 1.0, "coefficient_at_300_K_cm³_per_s": 2.4e-13, "cross_section_cm²": {"150 K": 7.6e-23, "450 K": 3.1e-19}, "its_activation_energy_near_300_K_eV": 0.18}}, "agreement_between_methods": {"the_level_lies": {"in the gap's lower half": "HSE06, DD-r²SCAN and HISS"}, "the_lower_barrier_on_the_curves_is": {"the hole's": "HSE06, DD-r²SCAN and HISS"}, "the_electron's_capture_is": {"inverted": "HSE06, DD-r²SCAN and HISS"}, "the_hole's_capture_is": {"not inverted": "HSE06, DD-r²SCAN and HISS"}, "range_of_λ_among_the_hybrids_as_percent_of_its_mean": 17}, "atoms_in_HSE06": {"orbital_that_takes_the_carrier": "By Löwdin's projections at x = 0.5 and one k-point, which can make like atoms differ, it has 60% on O7 (mostly p) and 12% on O11 (mostly p), and 6% on the half of the atoms that is furthest from the defect.", "bonds_and_near_distances_that_change_most_Å_from_+1_to_0": ["Ga1–O7 2.636 → 2.032", "O10–Ga1 1.837 → 1.972", "O11–Zn3 2.079 → 1.980", "Zn2–O11 2.054 → 1.971", "Zn1–O7 2.039 → 1.965", "O8–Li1 2.037 → 2.101"], "columns": "atom | place at x = 0, in Å from the defect's middle | move to x = 1, in Å | moments at x = 0 and 1, in μB | Bader charges likewise", "nearest_atoms": ["Li1 | 0.78 0.51 -1.31 | 0.10 -0.04 0.01 | 0.00 0.00 | 0.90 0.90", "Al1 | -0.78 -0.51 1.31 | 0.00 0.01 0.00 | 0.00 0.00 | 2.57 2.57", "O1 | -0.83 -2.30 1.16 | 0.00 0.00 0.00 | 0.00 0.00 | -1.49 -1.49", "O2 | -2.36 0.35 1.16 | -0.01 0.01 -0.01 | 0.00 0.00 | -1.49 -1.49", "O3 | 0.84 0.37 1.13 | -0.05 0.05 0.04 | 0.01 0.00 | -1.47 -1.49", "O4 | -0.73 -0.47 3.20 | -0.03 -0.01 0.00 | 0.00 0.00 | -1.44 -1.43", "O5 | 0.93 2.36 -0.80 | 0.00 0.01 0.00 | 0.00 0.00 | -1.37 -1.37", "O6 | 0.84 0.42 -3.23 | -0.02 0.01 0.00 | 0.04 0.00 | -1.32 -1.33", "O7 | 2.57 -0.41 -1.12 | -0.01 -0.02 0.32 | 0.78 0.00 | -0.84 -1.37", "O8 | -0.88 -0.55 -0.79 | 0.00 0.00 0.00 | 0.00 0.00 | -1.43 -1.43", "Ga1 | 2.48 -0.49 1.51 | 0.04 0.02 -0.28 | 0.01 0.00 | 1.96 1.99", "Zn1 | 2.50 -2.45 -1.26 | 0.00 0.10 0.03 | 0.01 0.00 | 1.36 1.35", "O9 | 2.48 -2.42 -3.23 | 0.00 -0.01 0.01 | 0.02 0.00 | -1.30 -1.31", "O10 | 2.54 -0.48 3.35 | 0.00 0.01 -0.14 | 0.00 0.00 | -1.34 -1.33", "O11 | 3.99 0.39 0.90 | 0.15 0.07 0.13 | 0.07 0.00 | -1.30 -1.34", "Zn2 | 4.21 2.37 1.38 | 0.02 0.02 0.01 | 0.00 0.00 | 1.36 1.35", "Zn3 | 5.83 -0.46 1.37 | 0.03 -0.01 0.02 | 0.00 0.00 | 1.36 1.36"]}, "curves_in_HSE06": {"columns": "x | Q in u½Å | the cell's energy in eV above its own minimum, of Al_Zn–Li_Zn(+1) | of Al_Zn–Li_Zn(0). Brackets mark a point that the curve leaves out, as one charge's electrons are changing their state there or before it, and a dash one that wasn't obtained.", "points": ["-1.38 | -5.80 | 2.610 | 5.782", "-1.03 | -4.33 | 1.411 | 4.235", "-0.69 | -2.90 | 0.613 | 3.004", "-0.36 | -1.52 | 0.162 | 2.037", "0.00 | 0.00 | 0.000 | 1.190", "0.25 | 1.05 | 0.069 | 0.726", "0.50 | 2.10 | 0.250 | 0.358", "0.75 | 3.15 | (0.443) | 0.102", "1.00 | 4.20 | (0.388) | 0.000", "1.30 | 5.48 | (0.605) | 0.226", "1.48 | 6.21 | (1.023) | 0.653", "1.65 | 6.95 | (1.829) | 1.469", "1.81 | 7.60 | (3.033) | 2.683"]}, "host_crystal": {"primitive_cell_Å": ["6.6346 0.0248 0.0275", "-1.6479 2.8543 0.0000", "1.6985 0.9806 8.6074"], "supercell_matrix": [[-2, -3, 1], [0, 3, -1], [-1, -3, -1]], "nearest_image_Å": 13.2, "means_over_directions_in_r²SCAN": {"optical_permittivity": 4.05, "static_permittivity": 11.9, "mean_longitudinal_optical_phonon_meV": 70}, "masses_of_one_band_and_valley_in_HSE06": {"electron": {"density_of_states": 0.25, "harmonic_mean": 0.25}, "hole": {"density_of_states": 2.1, "harmonic_mean": 1.7}}}, "notes_on_the_results": {"notes_with_values_in_HSE06_unless_they_name_another_method": ["In r²SCAN a carrier spread over the cell on relaxing, so there are no values."]}, "run_times": ["HSE06 relaxation and search for lower electronic states in our DFT code, 3 runs (168 atoms): 24 to 54 s each on one H100.", "HSE06 in our DFT code: both charges' relaxations, the points of both curves, and the searches for lower electronic states (168 atoms): 258 s on one H100.", "HSE06 relaxation of the perfect supercell, and band edges in the primitive cell, in our DFT code (168 atoms): 20 s on one H200.", "HSE06 electron–phonon couplings with the band edges in our DFT code (168 atoms): 121 s on one H100.", "DD-r²SCAN in our DFT code: both charges' relaxations, the points of both curves, and the searches for lower electronic states (168 atoms): 384 s on one H100.", "DD-r²SCAN relaxation of the perfect supercell, and band edges in the primitive cell, in our DFT code (168 atoms): 27 s on one H200.", "HISS in our DFT code: both charges' relaxations, the points of both curves, and the searches for lower electronic states (168 atoms): 336 s on one H100.", "HISS relaxation of the perfect supercell, and band edges in the primitive cell, in our DFT code (168 atoms): 41 s on one H200.", "r²SCAN in our DFT code: both charges' relaxations, the points of both curves, and the searches for lower electronic states (168 atoms): 844 s on 32 vCPUs (Intel Xeon 6975P-C).", "r²SCAN relaxation of the perfect supercell, and band edges in the primitive cell, in our DFT code (168 atoms): 18 s on 32 vCPUs (AMD EPYC)."]}